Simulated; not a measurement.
{"formula": "MgB2C2", "space_group": "Pnnm", "property": "electric field gradients and quadrupole couplings", "method": {"name": "r²SCAN", "program": "dft", "known_error": "In our tests on 74 crystals, 83 quadrupole couplings of various elements lay typically 10% from the measured ones, and within 25% four times in five, though small ones can be far off."}, "notes": ["The gradients are for atoms at rest. Vzz is the tensor's principal value of largest size. A coupling is the size of eQVzz/h, for the isotope's tabulated quadrupole moment Q (Stone, IAEA, INDC(NDS)-0833, 2021).", "The remaining notes are on the crystal's structure and ground state.", "The gap in r²SCAN is typically 20 to 30% too narrow, by our tests."], "structure": {"cell": {"a": 4.616, "b": 7.204, "c": 2.766}, "sites": [["Mg", "2a", 0, 0, 0], ["B", "4g", 0.3819, 0.23, 0], ["C", "4g", 0.2869, 0.7205, 0]], "relaxed_in": "r²SCAN", "starting_structure": "a calculated one from the Materials Project"}, "values": {"sites": {"Mg": {"Vzz_1e21_V_per_m2": 1.23, "asymmetry": 0.57, "isotope": "25Mg", "quadrupole_coupling_size_MHz": 5.9, "highest_NQR_line_MHz": 1.68}, "B": {"Vzz_1e21_V_per_m2": 3.19, "asymmetry": 0.01, "Vzz_axis": "at 89° to its shortest bond (to C)", "isotope": "11B", "quadrupole_coupling_size_MHz": 3.13, "highest_NQR_line_MHz": 1.57}, "C": {"Vzz_1e21_V_per_m2": 2.37, "asymmetry": 0.05}}}, "ground_state": {"method": "r²SCAN", "program": "dft", "energy_above_hull_meV_per_atom": 0, "magnetic_order": "none"}, "notes_on_the_results": {"notes": ["Among the atoms of B, Vzz lies along 2 different directions.", "By Löwdin's projections, B's p orbital along the axis of Vzz holds 0.63 electrons, and the two across it 0.85 each on average. These counts move charge from anions to cations, so they compare only between sites with like neighbours, and to about 0.03 electron. In our tests such counts followed large changes of a gradient, but not always those of about 10%."]}, "run_times": {"this_property": ["r²SCAN single point with electric field gradients (10 atoms, 400 k-points): 5 s on 4 vCPUs (AMD EPYC).", "r²SCAN single point (10 atoms, 400 k-points): 7 s on 4 vCPUs (AMD EPYC).", "Together these used 48 vCPU-seconds."]}}